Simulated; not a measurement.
{"material": "amorphous Si₁₂Te₄₉Se₃₉", "nominal_atomic_percent": {"Se": 39.0, "Si": 12.0, "Te": 49.0}, "how_its_cells_were_made": "A learned potential (a NEP) cooled 6 melts of about 100 atoms (starting temperature 1200 K) at 0.7 K/ps, under 0.3 GPa, and another, PET-MAD, annealed them. VASP, in r²SCAN+rVV10 without spin, then relaxed each glass's atoms and volume at 0 K. The melts were cooled under a load, which was chosen to bring six trial glasses near their measured densities. So fast a quench leaves more disorder than a real glass has, and the composition may really crystallise or unmix.", "cell": "Number 2 of 6. One cell's values scatter about the glass's.", "atoms_in_the_cell": {"Se": 39, "Si": 12, "Te": 49}, "structure": {"method": "A learned potential's quench, last relaxed in r²SCAN+rVV10 by our DFT code.", "cubic_cell_side_angstrom": 15.058, "positions_angstrom": {"Se": [[5.24, 14.44, 14.63], [11.12, 6.6, 14.5], [1.87, 13.21, 1.07], [4.7, 6.16, 9.12], [3.3, 4.85, 2.6], [0.93, 7.24, 1.01], [5.58, 7.84, 11.96], [2.83, 8.13, 6.67], [4.7, 12.75, 3.87], [5.33, 11.31, 12.06], [5.72, 3.13, 14.93], [2.54, 9.1, 10.21], [2.64, 9.85, 2.43], [8.96, 12.86, 12.99], [11.81, 10.36, 12.24], [9.5, 3.19, 14.99], [7.96, 5.31, 12.67], [11.79, 9.3, 2.78], [5.47, 10.94, 0.66], [14.16, 4.32, 14.62], [0.01, 2.67, 8.03], [7.43, 1.52, 12.28], [12.87, 1.61, 0.34], [8.36, 9.33, 13.76], [12.98, 4.96, 5.6], [4.85, 7.39, 0.65], [5.81, 9.69, 8.39], [2.61, 5.21, 13.74], [14.39, 7.1, 12.54], [5.79, 9.05, 4.0], [3.77, 1.67, 12.05], [6.38, 4.78, 3.31], [8.53, 10.22, 10.42], [11.58, 4.3, 11.93], [11.27, 14.69, 7.91], [4.29, 1.25, 2.91], [10.07, 6.15, 4.1], [2.44, 9.55, 13.67], [11.25, 0.76, 11.65]], "Si": [[3.78, 9.43, 0.48], [12.82, 5.62, 13.32], [7.62, 3.29, 13.71], [6.93, 9.68, 11.99], [9.59, 10.71, 12.41], [10.02, 4.86, 13.53], [5.49, 1.34, 13.49], [4.75, 10.74, 2.84], [0.53, 6.02, 14.18], [2.95, 6.16, 0.77], [4.06, 8.37, 8.59], [3.98, 9.48, 11.95]], "Te": [[13.45, 10.68, 4.21], [8.99, 7.51, 2.27], [1.41, 14.06, 13.77], [1.99, 1.58, 4.09], [5.94, 2.48, 4.39], [5.24, 1.09, 7.93], [12.64, 6.84, 3.64], [8.72, 12.52, 0.5], [0.38, 5.37, 5.55], [0.67, 12.39, 10.21], [14.48, 14.63, 7.16], [11.5, 11.5, 5.94], [3.11, 14.66, 8.85], [11.43, 2.15, 7.93], [0.94, 3.75, 2.6], [13.52, 4.7, 9.16], [1.98, 1.69, 13.87], [7.94, 6.73, 8.64], [7.41, 14.77, 8.95], [12.31, 2.9, 2.64], [10.46, 13.87, 10.29], [4.51, 4.88, 6.9], [2.05, 13.9, 6.39], [8.22, 13.72, 4.63], [14.94, 8.21, 4.85], [14.33, 11.39, 0.33], [4.81, 11.65, 6.34], [13.89, 8.9, 8.55], [8.01, 12.68, 7.17], [0.15, 14.57, 2.72], [9.13, 3.23, 6.75], [13.71, 1.15, 4.76], [12.72, 13.03, 2.02], [13.82, 11.87, 8.14], [2.12, 3.83, 8.86], [9.95, 1.82, 3.51], [12.08, 9.88, 14.81], [10.39, 7.26, 7.51], [0.01, 15.02, 10.69], [7.35, 14.83, 1.0], [12.0, 7.31, 9.78], [0.65, 6.32, 8.48], [11.19, 14.8, 0.45], [10.99, 14.37, 4.61], [8.23, 9.73, 3.71], [7.01, 5.8, 5.66], [8.17, 4.01, 9.23], [2.17, 10.75, 6.54], [13.34, 14.79, 12.84]]}}, "density": {"method": "The volume that VASP's r²SCAN+rVV10 gave after the learned potential's quench.", "known_error": "It was about 4% under the measured density in 32 chalcogenide glasses and films.", "g_per_cm3": 4.7}, "thermal_conductivity": {"method": "Calculated by the harmonic theory of Allen and Feldman, in r²SCAN+rVV10 without spin, by our plane-wave PAW DFT code. That relaxed the cell's atoms again at its volume, to 0.003 eV/Å, and found its force constants by perturbation theory, at 300 eV and Γ. They were interpolated to 4×4×4 wavevectors. The long-ranged forces of the Born charges are left out in this cell, and the levels there are smeared by 0.05 eV. A mode's diffusivity sums its couplings to the others by the heat flux, and we gave that sum's delta function a Gaussian's standard deviation of 0.32 meV, which is four spacings of the lower half of the modes. The modes have Bose–Einstein statistics, and the structure is frozen at every temperature. Anharmonicity, the long free paths of sound waves, any electrons' heat and a film's interfaces are left out.", "known_error": "It usually reads low, and it failed its check on changes. For about 35 chalcogenide glasses and films at room temperature, it gave a median of about 0.75 of the measured value, and 0.6 to 1.15 for eight in ten. Most bulk selenides read about 0.7, as did Ge₂Sb₂Te₅, the best-measured film, while one laboratory's films and two Te-rich glasses mostly read high. It followed the changes among bulk Ge–Ga–Se glasses, but among like tellurides it did worse than assuming none. Other temperatures are unchecked, and many such glasses soften or crystallise below 600 K.", "at_300_k_w_per_m_k": 0.124, "along_x_y_and_z_at_300_k_w_per_m_k": [0.148, 0.115, 0.108], "by_temperature_w_per_m_k": {"100 K": 0.114, "150 K": 0.119, "200 K": 0.122, "250 K": 0.123, "300 K": 0.124, "400 K": 0.125, "500 K": 0.125, "600 K": 0.125}, "notes_on_the_results": {"cautions": ["Its response to a field was very uneven, or off by over 10% by the program's estimate, so it was run again without the field."]}}, "run_times": ["r²SCAN+rVV10 relaxation, perturbation theory with a field and Allen–Feldman sums in our DFT code (100 atoms): 2,726 s on 16 vCPUs (AMD EPYC).", "r²SCAN+rVV10 relaxation, perturbation theory and Allen–Feldman sums in our DFT code (100 atoms): 2,478 s on 16 vCPUs (AMD EPYC)."]}